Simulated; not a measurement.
{"formula": "Ca4SiN4", "space_group": "P2_1/c", "property": "self-trapping of a carrier as a small polaron", "of": {"carrier": "electron"}, "method": {"name": "r²SCAN supercell at one k-point, searched from several distortions in PBEsol, with the carrier's self-interaction avoided by taking its energy from an orbital of the distorted, neutral cell and its forces from a run with a twentieth of it", "program": "VASP 6.6.1, with our DFT code for the permittivities", "known_error": "In 34 cases in oxides and halides, of which only three were free holes, it agreed with measurement on whether a carrier traps itself."}, "notes": ["A starting distortion around a single atom was calculated for Ca, and for no other element. A lower state may have been missed, since the starting structures covered three of the four sites of Ca.", "Only a few of the crystal's bonds and sites were distorted, so a trap elsewhere isn't ruled out.", "The remaining notes are on the crystal's structure and ground state.", "The gap in r²SCAN is typically 20 to 30% too narrow, by our tests."], "caution": "The crystal's structure or ground state is in some doubt; see the notes after the results.", "values": {"trapping_energy_eV": 0.0}, "structure": {"cell": {"a": 9.138, "b": 5.958, "c": 10.952, "beta": 116.29}, "sites": [["Ca", "4e", 0.0459, 0.0805, 0.3787], ["Ca", "4e", 0.149, 0.0776, 0.154], ["Ca", "4e", 0.3548, 0.6514, 0.2317], ["Ca", "4e", 0.4194, 0.244, 0.4563], ["Si", "4e", 0.233, 0.6464, 0.4516], ["N", "4e", 0.0941, 0.7458, 0.5114], ["N", "4e", 0.1626, 0.0684, 0.8256], ["N", "4e", 0.3001, 0.621, 0.8885], ["N", "4e", 0.3984, 0.5306, 0.6047]], "relaxed_in": "r²SCAN", "starting_structure": "a measured one from the Crystallography Open Database"}, "ground_state": {"method": "r²SCAN", "program": "our DFT code", "energy_above_hull_meV_per_atom": 0, "magnetic_order": "none"}, "notes_on_the_results": {"notes": ["The supercell has 72 atoms, and its images lie 10.9 Å apart. In that cell, at one mean-value k-point, away from Γ, VASP relaxed four starting distortions with PBEsol, in which none bound the electron, and then the likeliest of them with r²SCAN. In r²SCAN, at that k-point, the undistorted cell's lowest empty orbital is 60% on Ca and 38% on N, counting only what lies within spheres about the atoms, which would miss much of it if it is s-like.", "No self-trapped electron was found. From the likeliest starting structure it spread too far to count as localised in both functionals, even when the forces that it exerts on the atoms were artificially increased. So the trapping energy is given as 0. A large polaron, wider than the cell, isn't ruled out.", "The remaining notes are on the crystal's structure and ground state.", "Learned potentials relaxed some other structures of this formula and put them higher, and DFT didn't calculate them, so one may still be lower."]}, "run_times": {"this_property": ["Our DFT code, r²SCAN single point (36 atoms, 24 k-points): 13 s on 4 vCPUs (Intel Xeon 6975P-C).", "Our DFT code, r²SCAN DFPT Γ-point phonons, permittivity and Born charges with their ground state (36 atoms, 36 k-points, further k-points of its own for the field's response): 1.9 min on 16 vCPUs (AMD EPYC).", "pydefect, finite-size charge corrections: 2 s on 4 vCPUs (Intel Xeon)."]}}